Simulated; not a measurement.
{"formula": "NiPt2Au", "space_group": "R-3m", "property": "Bader charges", "method": {"name": "r²SCAN, with Bader's analysis of the density", "program": "our DFT code", "known_error": "In our tests on over 100 crystals, our DFT code's and VASP's mean charges of an element differed by 0.01 e in the median, and by about 0.3 e at most, in perchlorates, where our DFT code's match a calculation with all the electrons."}, "notes": ["A Bader charge is not an oxidation state: in a salt it's usually smaller, and in an alloy it also counts how the atoms share the space.", "Our own script averages the atoms' charges, and gives any maximum of the density on a bond between two like atoms of a non-metal or metalloid to those atoms.", "Electrons between the atoms, as in an electride, count as an atom's unless the density has a maximum there.", "The values leave out spin–orbit coupling.", "The remaining notes are on the crystal's structure and ground state.", "r²SCAN can give a metal moments that are too large, or that the real one lacks, and can choose the wrong order."], "values": {"mean_charges_e": {"Ni": 0.51, "Pt": -0.25, "Au": -0.01}, "mean_basin_volumes_Å3": {"Ni": 10.3, "Pt": 16.6, "Au": 16.4}}, "structure": {"cell": {"a": 2.774, "c": 26.977}, "sites": [["Ni", "3a", 0, 0, 0], ["Pt", "6c", 0, 0, 0.2583], ["Au", "3b", 0, 0, 0.5]], "relaxed_in": "r²SCAN", "starting_structure": "a calculated one from the Alexandria database"}, "ground_state": {"method": "r²SCAN", "program": "our DFT code", "energy_above_hull_meV_per_atom": 27, "magnetic_order": "ferromagnetic"}, "run_times": {"this_property": ["Our DFT code, r²SCAN single point with Bader charges (4 atoms, 3,456 k-points, spin-polarised): 54 s on 4 vCPUs (AMD EPYC)."]}}